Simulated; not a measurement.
{"formula": "Dy2NiMnO6", "space_group": "P2_1/c", "property": "infrared spectrum", "method": {"name": "r²SCAN+U (U = 2.4 eV on Ni and 1.7 eV on Mn), from the harmonic vibrations at Γ and the Born charges, with those charges from Berry phases, and with the electronic permittivity in HSE06", "program": "our DFT code", "known_error": "In our tests of r²SCAN on 200 measured infrared and Raman lines of 41 crystals, half of the frequencies were within 1.6% and nine in ten within 7%, soft ones worst, but no intensity was compared with a measurement; none of those tests used our PAW files with 4f in the core or was on a magnet."}, "notes": ["By symmetry, the optical modes are 12Ag + 12Bg, seen in Raman spectra alone; and 17Au + 16Bu, seen in infrared spectra alone.", "Only a few kinds of bond are examined in naming a mode's motion, so it may also stretch others.", "The lines are at their harmonic, transverse frequencies. Stability away from Γ wasn't calculated. Intensities are areas, averaged over directions and for a mole of the formula as it's written. A relative one has the largest as 100, and is null where symmetry forbids the line. Brackets give the direction of the field that is absorbed. Only the main shares of the kinetic energy are given.", "The remaining notes are on the crystal's structure and ground state.", "Dy is calculated as trivalent, with its 4f electrons held in the core, so their moment and levels are left out. Its PAW file is pslibrary's, regenerated with an added f projector that was set by agreement with VASP.", "In our tests on oxides, the gap in r²SCAN with a U missed measured ones by 0.5 eV on average, and was about as often too wide as too narrow.", "r²SCAN+U can choose the wrong magnetic order, or give one to a crystal that really has none."], "caution": "Some of these results are doubtful; see the notes after them.", "values": {"infrared_active_lines": 33, "strongest_line_cm-1": 464, "its_intensity_km_per_mol": 1115, "total_intensity_km_per_mol": 8385, "highest_polar_longitudinal_frequency_cm-1": 697, "lines": [{"frequency_cm-1": 88, "symmetry": "Au (∥ b)", "relative_intensity": 0, "raman_active": false, "kinetic_energy": "Dy 86%"}, {"frequency_cm-1": 107, "symmetry": "Bg", "relative_intensity": null, "raman_active": true, "kinetic_energy": "Dy 96%"}, {"frequency_cm-1": 111, "symmetry": "Ag", "relative_intensity": null, "raman_active": true, "kinetic_energy": "Dy 96%"}, {"frequency_cm-1": 118, "symmetry": "Au (∥ b)", "relative_intensity": 0, "raman_active": false, "kinetic_energy": "Dy 85%"}, {"frequency_cm-1": 133, "symmetry": "Bu (⊥ b)", "relative_intensity": 0, "raman_active": false, "kinetic_energy": "Dy 84%"}, {"frequency_cm-1": 133, "symmetry": "Ag", "relative_intensity": null, "raman_active": true, "kinetic_energy": "Dy 97%"}, {"frequency_cm-1": 140, "symmetry": "Ag", "relative_intensity": null, "raman_active": true, "kinetic_energy": "Dy 93%"}, {"frequency_cm-1": 151, "symmetry": "Bg", "relative_intensity": null, "raman_active": true, "kinetic_energy": "Dy 87%"}, {"frequency_cm-1": 166, "symmetry": "Bg", "relative_intensity": null, "raman_active": true, "kinetic_energy": "Dy 98%"}, {"frequency_cm-1": 176, "symmetry": "Bu (⊥ b)", "relative_intensity": 32, "raman_active": false, "kinetic_energy": "Dy 37%, O 30%, Ni 19%"}, {"frequency_cm-1": 177, "symmetry": "Au (∥ b)", "relative_intensity": 0, "raman_active": false, "kinetic_energy": "Ni 45%, O 27%, Mn 17%"}, {"frequency_cm-1": 179, "symmetry": "Bu (⊥ b)", "relative_intensity": 26, "raman_active": false, "kinetic_energy": "Dy 36%, Ni 32%, O 22%"}, {"frequency_cm-1": 185, "symmetry": "Bu (⊥ b)", "relative_intensity": 2, "raman_active": false, "kinetic_energy": "Ni 55%, O 24%, Mn 20%"}, {"frequency_cm-1": 198, "symmetry": "Au (∥ b)", "relative_intensity": 8, "raman_active": false, "kinetic_energy": "Ni 49%, Dy 28%"}, {"frequency_cm-1": 219, "symmetry": "Au (∥ b)", "relative_intensity": 4, "raman_active": false, "kinetic_energy": "Ni 63%, Mn 16%"}, {"frequency_cm-1": 262, "symmetry": "Bg", "relative_intensity": null, "raman_active": true, "kinetic_energy": "O 92%"}, {"frequency_cm-1": 267, "symmetry": "Au (∥ b)", "relative_intensity": 1, "raman_active": false, "kinetic_energy": "O 46%, Ni 39%"}, {"frequency_cm-1": 273, "symmetry": "Bu (⊥ b)", "relative_intensity": 46, "raman_active": false, "kinetic_energy": "Ni 56%, O 32%"}, {"frequency_cm-1": 275, "symmetry": "Ag", "relative_intensity": null, "raman_active": true, "kinetic_energy": "O 92%"}, {"frequency_cm-1": 276, "symmetry": "Au (∥ b)", "relative_intensity": 24, "raman_active": false, "kinetic_energy": "O 43%, Mn 37%, Ni 18%"}, {"frequency_cm-1": 288, "symmetry": "Bu (⊥ b)", "relative_intensity": 14, "raman_active": false, "kinetic_energy": "Ni 48%, O 34%"}, {"frequency_cm-1": 295, "symmetry": "Bu (⊥ b)", "relative_intensity": 23, "raman_active": false, "kinetic_energy": "Ni 44%, Mn 33%, O 21%"}, {"frequency_cm-1": 301, "symmetry": "Au (∥ b)", "relative_intensity": 32, "raman_active": false, "kinetic_energy": "Ni 46%, Mn 28%, O 22%"}, {"frequency_cm-1": 311, "symmetry": "Ag", "relative_intensity": null, "raman_active": true, "kinetic_energy": "O 97%"}, {"frequency_cm-1": 317, "symmetry": "Bg", "relative_intensity": null, "raman_active": true, "kinetic_energy": "O 99%"}, {"frequency_cm-1": 324, "symmetry": "Au (∥ b)", "relative_intensity": 1, "raman_active": false, "kinetic_energy": "O 72%, Mn 21%"}, {"frequency_cm-1": 348, "symmetry": "Bg", "relative_intensity": null, "raman_active": true, "kinetic_energy": "O 96%"}, {"frequency_cm-1": 352, "symmetry": "Ag", "relative_intensity": null, "raman_active": true, "kinetic_energy": "O 99%"}, {"frequency_cm-1": 355, "symmetry": "Bu (⊥ b)", "relative_intensity": 1, "raman_active": false, "kinetic_energy": "O 75%, Mn 20%"}, {"frequency_cm-1": 372, "symmetry": "Au (∥ b)", "relative_intensity": 0, "raman_active": false, "kinetic_energy": "O 81%"}, {"frequency_cm-1": 388, "symmetry": "Bu (⊥ b)", "relative_intensity": 5, "raman_active": false, "kinetic_energy": "O 76%, Mn 19%"}, {"frequency_cm-1": 411, "symmetry": "Au (∥ b)", "relative_intensity": 30, "raman_active": false, "kinetic_energy": "O 68%, Mn 26%"}, {"frequency_cm-1": 416, "symmetry": "Bu (⊥ b)", "relative_intensity": 15, "raman_active": false, "kinetic_energy": "O 48%, Mn 43%"}, {"frequency_cm-1": 420, "symmetry": "Bg", "relative_intensity": null, "raman_active": true, "kinetic_energy": "O 98%"}, {"frequency_cm-1": 421, "symmetry": "Ag", "relative_intensity": null, "raman_active": true, "kinetic_energy": "O 98%"}, {"frequency_cm-1": 433, "symmetry": "Au (∥ b)", "relative_intensity": 49, "raman_active": false, "kinetic_energy": "O 61%, Mn 38%"}, {"frequency_cm-1": 449, "symmetry": "Bu (⊥ b)", "relative_intensity": 92, "raman_active": false, "kinetic_energy": "O 69%, Mn 29%"}, {"frequency_cm-1": 464, "symmetry": "Bu (⊥ b)", "relative_intensity": 100, "raman_active": false, "kinetic_energy": "O 68%, Mn 29%"}, {"frequency_cm-1": 471, "symmetry": "Ag", "relative_intensity": null, "raman_active": true, "kinetic_energy": "O 100%"}, {"frequency_cm-1": 489, "symmetry": "Au (∥ b)", "relative_intensity": 49, "raman_active": false, "kinetic_energy": "O 84%"}, {"frequency_cm-1": 491, "symmetry": "Ag", "relative_intensity": null, "raman_active": true, "kinetic_energy": "O 100%"}, {"frequency_cm-1": 495, "symmetry": "Bg", "relative_intensity": null, "raman_active": true, "kinetic_energy": "O 100%", "motion": "stretches Ni–O"}, {"frequency_cm-1": 510, "symmetry": "Bg", "relative_intensity": null, "raman_active": true, "kinetic_energy": "O 99%"}, {"frequency_cm-1": 512, "symmetry": "Au (∥ b)", "relative_intensity": 17, "raman_active": false, "kinetic_energy": "O 89%", "motion": "stretches Ni–O"}, {"frequency_cm-1": 520, "symmetry": "Ag", "relative_intensity": null, "raman_active": true, "kinetic_energy": "O 100%", "motion": "stretches Mn–O and Ni–O"}, {"frequency_cm-1": 527, "symmetry": "Ag", "relative_intensity": null, "raman_active": true, "kinetic_energy": "O 100%", "motion": "stretches Mn–O"}, {"frequency_cm-1": 529, "symmetry": "Bu (⊥ b)", "relative_intensity": 7, "raman_active": false, "kinetic_energy": "O 88%"}, {"frequency_cm-1": 533, "symmetry": "Bu (⊥ b)", "relative_intensity": 0, "raman_active": false, "kinetic_energy": "O 95%", "motion": "stretches Mn–O"}, {"frequency_cm-1": 547, "symmetry": "Au (∥ b)", "relative_intensity": 47, "raman_active": false, "kinetic_energy": "O 93%", "motion": "stretches Mn–O and Ni–O"}, {"frequency_cm-1": 553, "symmetry": "Bg", "relative_intensity": null, "raman_active": true, "kinetic_energy": "O 100%"}, {"frequency_cm-1": 560, "symmetry": "Au (∥ b)", "relative_intensity": 3, "raman_active": false, "kinetic_energy": "O 87%", "motion": "stretches Mn–O"}, {"frequency_cm-1": 569, "symmetry": "Bu (⊥ b)", "relative_intensity": 49, "raman_active": false, "kinetic_energy": "O 92%", "motion": "stretches Mn–O and Ni–O"}, {"frequency_cm-1": 579, "symmetry": "Bu (⊥ b)", "relative_intensity": 73, "raman_active": false, "kinetic_energy": "O 86%", "motion": "stretches Mn–O and Ni–O"}, {"frequency_cm-1": 600, "symmetry": "Au (∥ b)", "relative_intensity": 2, "raman_active": false, "kinetic_energy": "O 73%, Mn 26%", "motion": "stretches Mn–O"}, {"frequency_cm-1": 609, "symmetry": "Bg", "relative_intensity": null, "raman_active": true, "kinetic_energy": "O 100%", "motion": "stretches Ni–O and Mn–O"}, {"frequency_cm-1": 641, "symmetry": "Bg", "relative_intensity": null, "raman_active": true, "kinetic_energy": "O 99%", "motion": "stretches Mn–O and Ni–O"}, {"frequency_cm-1": 650, "symmetry": "Ag", "relative_intensity": null, "raman_active": true, "kinetic_energy": "O 100%", "motion": "stretches Mn–O and Ni–O"}]}, "structure": {"cell": {"a": 5.211, "b": 5.541, "c": 9.083, "beta": 124.54}, "sites": [["Dy", "4e", 0.2296, 0.0717, 0.749], ["Ni", "2a", 0, 0, 0], ["Mn", "2d", 0.5, 0, 0.5], ["O", "4e", 0.1512, 0.1872, 0.4487], ["O", "4e", 0.2614, 0.7082, 0.444], ["O", "4e", 0.364, 0.0342, 0.2581]], "relaxed_in": "r²SCAN+U (U = 2.4 eV on Ni and 1.7 eV on Mn)", "starting_structure": "a calculated one from the Open Quantum Materials Database"}, "ground_state": {"method": "r²SCAN+U", "program": "our DFT code", "energy_above_hull_meV_per_atom": 0, "magnetic_order_without_4f_moments": "ferromagnetic"}, "notes_on_the_results": {"notes": ["The field's k-mesh was a little too coarse. So HSE06's response is corrected by half of the change that PBEsol+U shows from that mesh to a converged one, since HSE06's electronic permittivity changed by about that share in our tests. Uncorrected, the mean electronic permittivity is 5.28. In our tests HSE06's electronic permittivity was 5% below the measured one in MnO, and 7 to 25% below PBEsol+U's in four oxides.", "The second strongest line, at 449 cm⁻¹, is 92% as strong as the strongest, so a small error could make them change places.", "The Born charges, as means over directions and each element's atoms, are 3.93 for Dy, 2.32 for Ni, 3.99 for Mn and −2.36 for O. A line's dipole needn't follow from the mean Born charges, since their principal values run from −3.57 to −1.51 for O."]}, "run_times": {"this_property": ["Our DFT code, r²SCAN+U finite-difference Γ-point phonons with their ground state (20 atoms, 72 k-points, spin-polarised): 14 min on 16 vCPUs (AMD EPYC).", "Our DFT code, r²SCAN+U single point with Berry-phase polarisation, 31 runs (20 atoms, 144 k-points, spin-polarised): 20 to 51 s each on 16 vCPUs (AMD EPYC), summing to 19 min.", "Our DFT code, HSE06 single point (20 atoms, 24 k-points, spin-polarised): 3.0 min on 16 vCPUs (Intel Xeon).", "Our DFT code, HSE06 DFPT permittivity and Born charges with their ground state (20 atoms, 24 k-points, spin-polarised): 23 min on 32 vCPUs (AMD EPYC).", "Our DFT code, PBEsol+U single point (20 atoms, 48 k-points, spin-polarised): 25 s on 4 vCPUs (AMD EPYC).", "Our DFT code, PBEsol+U single point (20 atoms, 200 k-points, spin-polarised): 25 s on 16 vCPUs (AMD EPYC).", "Our DFT code, PBEsol+U single point with band energies, 4 runs (20 atoms, 200 k-points, spin-polarised): from 27 s (bands at 6 k-points) to 53 s (bands at 115 k-points) on 16 vCPUs (AMD EPYC), summing to 2.4 min.", "Our DFT code, PBEsol+U DFPT permittivity and Born charges with their ground state, 2 runs (20 atoms, spin-polarised): 86 s (24 k-points) and 5.9 min (72 k-points, 384-point k-mesh for the field's response in a reduced basis) on 16 vCPUs (AMD EPYC).", "Together these used 25 vCPU-hours."]}}